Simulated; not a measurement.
{"formula": "Cu2GeS3", "space_group": "Cc", "property": "core-level shift in X-ray photoemission", "of": {"line": "Cu 2p", "reference": "copper, in space group 225"}, "method": {"name": "r²SCAN without spin–orbit coupling, with a core electron taken out of one atom in a supercell of 36 atoms, and the valence electrons relaxed (ΔSCF). Our own script subtracts the reference crystal's result", "program": "VASP 6.6.1, with our DFT code and pydefect 0.10.1 for a charged supercell's images", "known_error": "In our tests on 31 lines of mostly covalent crystals with a gap and no oxygen or halogen, it missed the measured shifts by 0.3 eV on average, usually too high, and by about 0.9 in diamond, AlN and ZnS, while in ionic oxides most shifts were about 1 eV too high."}, "notes": ["The hole leaves the supercell charged. The screening part includes a correction of +0.20 eV for its periodic images, with the electrons' permittivity of 10.7 to 12.4 that our DFT code gives in r²SCAN.", "Counted from the valence band's top, as the known error's measurements of such crystals are too, a shift tells as much of that top as of the atom's charge. Counted from the Fermi level, as most spectra are, the line would lie higher by up to that top's real distance from the conduction band. The top is r²SCAN's, whose error differs between kinds of state, so a small shift between two crystals with unlike tops may be the functional's.", "The sites of Cu are numbered as the structure lists them, and a value without a site is the mean over its atoms.", "A positive shift is a higher binding energy than the reference's. The initial-state part is from the level's depth in the ground state, and the screening part is positive where the hole is screened less well than in the reference. Satellites, vibrations and surfaces are left out.", "The level's depth is from the crystal's own cell, and the screening part from two runs of the supercell with the same settings, with the hole and without. There the hole's atom is a species of its own, and the others may have softer PAW files.", "The reference was calculated at its measured structure.", "The remaining notes are on the crystal's structure and ground state.", "r²SCAN puts Cu's and Ag's filled d levels too high, so such a compound's gap is typically 0.6 to 1.1 eV too narrow, and can close."], "structure": {"cell": {"a": 6.423, "b": 11.211, "c": 6.443, "beta": 109.05}, "sites": [["Cu", "4a", 0, 0.0848, 0], ["Cu", "4a", 0.0043, 0.2521, 0.4993], ["Ge", "4a", 0.02, 0.4126, 0.0186], ["S", "4a", 0.3796, 0.0824, 0.1328], ["S", "4a", 0.3807, 0.2471, 0.6259], ["S", "4a", 0.384, 0.4155, 0.1243]], "relaxed_in": "r²SCAN", "starting_structure": "a calculated one from the Materials Project"}, "values": {"binding_energy_from_the_valence_band_top_eV": 932.49, "binding_energy_shift_eV": -0.21, "initial_state_part_eV": -0.97, "screening_part_eV": 0.76, "binding_energy_from_the_valence_band_top_by_site_eV": {"Cu1": 932.49, "Cu2": 932.49}, "binding_energy_shift_by_site_eV": {"Cu1": -0.22, "Cu2": -0.21}, "initial_state_part_by_site_eV": {"Cu1": -0.99, "Cu2": -0.96}, "screening_part_by_site_eV": {"Cu1": 0.77, "Cu2": 0.75}, "counted_from": "the valence band's top", "reference_counted_from": "the Fermi level"}, "ground_state": {"method": "r²SCAN", "program": "our DFT code", "energy_above_hull_meV_per_atom": 9, "magnetic_order": "none"}, "run_times": {"this_property": ["Our DFT code, r²SCAN DFPT permittivity and Born charges with their ground state (12 atoms, 180 k-points, 180-point k-mesh for the density and further k-points of its own for the field's response): 88 s on 16 vCPUs (AMD EPYC).", "pydefect, image-charge correction: 1 s on 4 vCPUs (AMD EPYC).", "Its runs, timed or not, include those on its reference."]}}